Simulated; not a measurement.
{"formula": "MgSiO3", "space_group": "Pbcn", "property": "phonon spectrum", "method": {"name": "harmonic phonons by finite displacements in r²SCAN", "program": "The DFT code for the forces and phonopy 4.13 for the interpolation, with our own scripts for the force constants and sums", "known_error": "In our tests of r²SCAN on insulators without moments, the highest optical frequency at Γ, without any longitudinal shift, was typically 1.3% from the measured one (91 crystals) and the entropy at 298 K 1.2% (62), with nine in ten within about 6 and 4%, but one soft polar mode was 30% too low."}, "notes": ["The force constants are from frozen waves at 8 distinct wavevectors, on a superlattice that is at least 10 Å across.", "The LO–TO splitting is from Born charges and ε∞ found by perturbation theory with r²SCAN.", "The sums over the modes are given whether or not the crystal survives to each temperature, and leave out anharmonicity and thermal expansion.", "An instability between the calculated wavevectors could be missed, as could a weak one to a uniform strain.", "The Debye temperature is that of a Debye spectrum with the same mean frequency, and can lie far from the usual one, which rests on the sound waves.", "The dispersion's lines are in the reciprocal axes of the conventional cell, and run from Γ up to the wave that doubles the primitive cell. A point with * is interpolated, which is least sure for the lowest branches, and can make a real mode imaginary. At ζ = 0 the longitudinal modes have their shift for that direction. Only the lowest and the highest modes are listed, and … stands for the rest.", "Wavevectors q are in the reciprocal axes of the conventional cell.", "The remaining notes are on the crystal's structure and ground state.", "A real form can lie above another if it is made at high pressure or temperature. DFT can also misrank two forms, as r²SCAN puts rutile above anatase, and hcp Co above bcc.", "The gap in r²SCAN is typically 20 to 30% too narrow, by our tests."], "structure": {"cell": {"a": 9.264, "b": 8.726, "c": 5.318}, "sites": [["Mg", "4c", 0, 0.0962, 0.25], ["Mg", "4c", 0, 0.7372, 0.25], ["Si", "8d", 0.2078, 0.4088, 0.0663], ["O", "8d", 0.1181, 0.0939, 0.5783], ["O", "8d", 0.123, 0.2502, 0.0696], ["O", "8d", 0.1505, 0.4753, 0.79]], "relaxed_in": "r²SCAN", "starting_structure": "a measured one from the Crystallography Open Database"}, "values": {"has_imaginary_modes": false, "highest_frequency_cm-1": 1159, "optical_frequencies_at_gamma_cm-1": [78, 110, 113, 119, 126, 138, 144, 150, 174, 179, 191, 198, 201, 205, 205, 207, 207, 212, 215, 216, 254, 255, 262, 265, 268, 273, 277, 280, 282, 287, 289, 296, 300, 310, 315, 315, 321, 328, 332, 333, 334, 336, 337, 340, 345, 371, 372, 373, 373, 378, 386, 387, 387, 389, 399, 409, 415, 420, 426, 432, 433, 435, 441, 446, 452, 462, 466, 468, 469, 482, 483, 487, 496, 510, 514, 518, 527, 527, 538, 538, 542, 544, 549, 567, 570, 636, 663, 667, 670, 715, 729, 746, 760, 898, 899, 920, 929, 936, 939, 942, 943, 951, 952, 1012, 1012, 1013, 1013, 1029, 1031, 1033, 1041, 1048, 1056, 1059, 1062, 1077, 1159], "frequencies_at_zone_boundary_cm-1": {"q = (1/2, 0, 0)": [70, 70, 70, 70, 122, 122, 131, 131, 140, 140, 150, 150, 156, 156, 187, 187, 209, 209, 215, 215, 232, 232, 240, 240, 258, 258, 261, 261, 268, 268, 283, 283, 293, 293, 300, 300, 304, 304, 310, 310, 315, 315, 333, 333, 352, 352, 359, 359, 372, 372, 377, 377, 386, 386, 393, 393, 401, 401, 410, 410, 425, 425, 436, 436, 450, 450, 453, 453, 456, 456, 477, 477, 477, 477, 495, 495, 514, 514, 515, 515, 534, 534, 542, 542, 557, 557, 568, 568, 645, 645, 677, 677, 720, 720, 755, 755, 909, 909, 912, 912, 939, 939, 941, 941, 977, 977, 1014, 1014, 1015, 1015, 1029, 1029, 1043, 1043, 1044, 1044, 1071, 1071, 1146, 1146], "q = (0, 1/2, 0)": [81, 81, 90, 90, 116, 116, 128, 128, 128, 128, 144, 144, 177, 177, 197, 197, 206, 206, 211, 211, 227, 227, 228, 228, 241, 241, 257, 257, 275, 275, 279, 279, 292, 292, 305, 305, 311, 311, 329, 329, 332, 332, 338, 338, 351, 351, 353, 353, 369, 369, 370, 370, 377, 377, 389, 389, 390, 390, 411, 411, 415, 415, 435, 435, 439, 439, 444, 444, 470, 470, 482, 482, 489, 489, 502, 502, 512, 512, 522, 522, 537, 537, 540, 540, 557, 557, 573, 573, 645, 645, 669, 669, 722, 722, 753, 753, 906, 906, 927, 927, 940, 940, 941, 941, 950, 950, 1010, 1010, 1025, 1025, 1037, 1037, 1042, 1042, 1051, 1051, 1056, 1056, 1152, 1152], "q = (1/2, 1/2, 0)": [87, 87, 108, 108, 114, 114, 118, 118, 127, 127, 140, 140, 184, 184, 192, 192, 209, 209, 229, 229, 231, 231, 237, 237, 240, 240, 252, 252, 256, 256, 277, 277, 284, 284, 299, 299, 315, 315, 324, 324, 324, 324, 339, 339, 358, 358, 362, 362, 366, 366, 367, 367, 372, 372, 392, 392, 397, 397, 399, 399, 429, 429, 432, 432, 444, 444, 448, 448, 468, 468, 481, 481, 488, 488, 495, 495, 512, 512, 515, 515, 537, 537, 540, 540, 558, 558, 580, 580, 636, 636, 673, 673, 722, 722, 754, 754, 909, 909, 912, 912, 941, 941, 941, 941, 979, 979, 990, 990, 1025, 1025, 1038, 1038, 1040, 1040, 1050, 1050, 1071, 1071, 1145, 1145], "q = (0, 1/2, 1/2)": [111, 111, 111, 111, 157, 157, 157, 157, 176, 176, 176, 176, 203, 203, 203, 203, 229, 229, 229, 229, 244, 244, 244, 244, 260, 260, 260, 260, 277, 277, 277, 277, 288, 288, 288, 288, 320, 320, 320, 320, 326, 326, 326, 326, 345, 345, 345, 345, 355, 355, 355, 355, 372, 372, 372, 372, 401, 401, 401, 401, 413, 413, 413, 413, 437, 437, 437, 437, 464, 464, 464, 464, 483, 483, 483, 483, 518, 518, 518, 518, 558, 558, 558, 558, 581, 581, 581, 581, 670, 670, 670, 670, 705, 705, 705, 705, 915, 915, 915, 915, 954, 954, 954, 954, 1000, 1000, 1000, 1000, 1026, 1026, 1026, 1026, 1053, 1053, 1053, 1053, 1090, 1090, 1090, 1090], "q = (0, 0, 1/2)": [122, 122, 140, 140, 152, 152, 156, 156, 163, 163, 187, 187, 199, 199, 213, 213, 216, 216, 225, 225, 232, 232, 242, 242, 258, 258, 265, 265, 265, 265, 280, 280, 288, 288, 290, 290, 309, 309, 321, 321, 330, 330, 330, 330, 340, 340, 342, 342, 357, 357, 358, 358, 365, 365, 384, 384, 396, 396, 410, 410, 411, 411, 417, 417, 440, 440, 440, 440, 463, 463, 467, 467, 474, 474, 493, 493, 498, 498, 526, 526, 554, 554, 567, 567, 571, 571, 600, 600, 650, 650, 682, 682, 703, 703, 709, 709, 908, 908, 923, 923, 942, 942, 966, 966, 998, 998, 1001, 1001, 1018, 1018, 1042, 1042, 1046, 1046, 1056, 1056, 1073, 1073, 1102, 1102], "q = (1/2, 1/2, 1/2)": [124, 124, 124, 124, 150, 150, 150, 150, 168, 168, 168, 168, 184, 184, 184, 184, 236, 236, 236, 236, 250, 250, 250, 250, 259, 259, 259, 259, 287, 287, 287, 287, 297, 297, 297, 297, 316, 316, 316, 316, 327, 327, 327, 327, 342, 342, 342, 342, 360, 360, 360, 360, 365, 365, 365, 365, 392, 392, 392, 392, 418, 418, 418, 418, 439, 439, 439, 439, 459, 459, 459, 459, 487, 487, 487, 487, 516, 516, 516, 516, 566, 566, 566, 566, 574, 574, 574, 574, 671, 671, 671, 671, 703, 703, 703, 703, 922, 922, 922, 922, 942, 942, 942, 942, 1003, 1003, 1003, 1003, 1028, 1028, 1028, 1028, 1061, 1061, 1061, 1061, 1084, 1084, 1084, 1084], "q = (1/2, 0, 1/2)": [125, 125, 125, 125, 159, 159, 159, 159, 166, 166, 166, 166, 203, 203, 203, 203, 218, 218, 218, 218, 247, 247, 247, 247, 260, 260, 260, 260, 284, 284, 284, 284, 300, 300, 300, 300, 310, 310, 310, 310, 326, 326, 326, 326, 339, 339, 339, 339, 352, 352, 352, 352, 380, 380, 380, 380, 396, 396, 396, 396, 416, 416, 416, 416, 441, 441, 441, 441, 458, 458, 458, 458, 488, 488, 488, 488, 512, 512, 512, 512, 561, 561, 561, 561, 587, 587, 587, 587, 664, 664, 664, 664, 706, 706, 706, 706, 922, 922, 922, 922, 942, 942, 942, 942, 1004, 1004, 1004, 1004, 1028, 1028, 1028, 1028, 1060, 1060, 1060, 1060, 1085, 1085, 1085, 1085]}, "dispersion_cm-1": {"(ζ, 0, 0)": {"ζ = 0": [0, 0, 0, 78, 110, 113, 119, 126, 138, 144, 150, 173, 179, 191, 198, 201, 205, "…", 1056, 1062, 1077, 1132, 1159], "ζ = 1/4*": [37, 41, 75, 78, 100, 119, 121, 126, 139, 142, 143, 163, 172, 173, 194, "…", 1052, 1065, 1075, 1137, 1155], "ζ = 1/2": [70, 70, 70, 70, 121, 121, 131, 131, 140, 140, 150, 150, 156, 156, 187, 187, 209, 209, 215, 215, 232, 232, 240, 240, 258, 258, 261, 261, 268, 268, "…", 1029, 1029, 1043, 1043, 1044, 1044, 1071, 1071, 1146, 1146]}, "(0, ζ, 0)": {"ζ = 0": [0, 0, 0, 78, 110, 113, 119, 126, 138, 144, 150, 173, 179, 191, 198, 201, 205, "…", 1056, 1059, 1062, 1148, 1159], "ζ = 1/4*": [44, 50, 68, 87, 108, 113, 122, 123, 136, 149, 152, 152, 174, 183, 197, 202, "…", 1050, 1052, 1059, 1059, 1149, 1156], "ζ = 1/2": [81, 81, 90, 90, 116, 116, 128, 128, 129, 129, 144, 144, 177, 177, 197, 197, 206, 206, 211, 211, 227, 227, 228, 228, 241, 241, 257, 257, 275, 275, "…", 1037, 1037, 1042, 1042, 1051, 1051, 1056, 1056, 1152, 1152]}, "(0, 0, ζ)": {"ζ = 0": [0, 0, 0, 78, 110, 113, 120, 126, 138, 144, 150, 174, 179, 191, 198, 201, 205, "…", 1059, 1062, 1077, 1083, 1159], "ζ = 1/4*": [70, 80, 92, 118, 142, 148, 157, 170, 175, 181, 184, 190, 191, 193, 195, "…", 1059, 1073, 1073, 1081, 1138], "ζ = 1/2": [122, 122, 140, 140, 152, 152, 157, 157, 163, 163, 187, 187, 199, 199, 213, 213, 216, 216, 225, 225, 232, 232, 242, 242, 258, 258, 265, 265, 265, 265, "…", 1042, 1042, 1046, 1046, 1056, 1056, 1073, 1073, 1102, 1102]}}, "density_of_states": {"bin_width_cm-1": 100, "percent_of_modes": [2, 11, 17, 19, 15, 10, 4, 3, 0, 8, 10, 1]}, "mean_frequency_cm-1": 496, "mean_frequency_by_element_cm-1": {"Mg": 323, "Si": 596, "O": 520}, "debye_temperature_of_the_mean_frequency_K": 952, "widest_gap_cm-1": 138, "branch_groups": [{"branches": 88, "range_cm-1": [0, 610], "kinetic_energy_percent": {"O": 58, "Mg": 27, "Si": 15}}, {"branches": 8, "range_cm-1": [631, 760], "kinetic_energy_percent": {"Si": 50, "O": 47}}, {"branches": 24, "range_cm-1": [898, 1159], "kinetic_energy_percent": {"O": 71, "Si": 29}}], "zero_point_energy_meV_per_atom": 92.3, "vibrational_free_energy_meV_per_atom": {"50 K": 92, "100 K": 92, "200 K": 86, "298 K": 75, "600 K": 10, "1000 K": -127}, "vibrational_entropy_J_per_K_mol_atoms": {"50 K": 0.4, "100 K": 2.3, "200 K": 8.0, "298 K": 13.6, "600 K": 27.0, "1000 K": 38.6}, "isochoric_heat_capacity_J_per_K_mol_atoms": {"50 K": 1.2, "100 K": 4.9, "200 K": 11.9, "298 K": 16.1, "600 K": 21.7, "1000 K": 23.6}, "isochoric_specific_heat_at_298_K_J_per_g_K": 0.803, "mean_on_site_force_constant_N_per_m": {"Mg": 171, "Si": 756, "O": 341}, "rms_displacement_along_one_axis_at_298_K_Å": {"Mg": 0.075, "Si": 0.062, "O": 0.081}, "rms_displacement_along_one_axis_at_0_K_Å": {"Mg": 0.05, "Si": 0.04, "O": 0.055}, "rms_displacement_by_axis_at_298_K_Å": {"Mg": {"a": 0.079, "b": 0.077, "c": 0.069}, "Si": {"a": 0.059, "b": 0.067, "c": 0.06}, "O": {"a": 0.077, "b": 0.087, "c": 0.077}}}, "measured": ["Measured on MgSiO3 (enstatite, Pbca): Debye temperature 719 K.", "Measured on MgSiO3 (enstatite, Pbca): Debye temperature 731 K (from elastic constants, from room-temperature mean sound velocity).", "Measured on MgSiO3 (phase not stated): heat capacity 19.45 cal/(mol K) (298.15 K).", "Measured on MgSiO3 (orthorhombic enstatite, Pbca): heat capacity 16.4 J/(K·mol of atoms) (300 K).", "Measured on MgSiO3 (orthorhombic enstatite, Pbca): heat capacity 82.1 J/(mol K), or 16.4 J/(K·mol of atoms) (300 K).", "Measured on MgSiO3 (R-3): highest zone-centre phonon 802 cm⁻¹ (powder, 293 K, Raman spectroscopy).", "Measured on MgSiO3 (enstatite, Pbca): standard entropy 67.86 J/(mol K) (298 K).", "Measured on MgSiO3 (enstatite, Pbca): standard entropy 67.9 J/(mol K) (298 K).", "Measured on MgSiO3 (enstatite, Pbca): standard entropy 67.86 J/(mol K), or 13.57 J/(K·mol of atoms) (298 K)."], "ground_state": {"method": "r²SCAN", "program": "dft", "energy_above_hull_meV_per_atom": 6, "magnetic_order": "none"}, "notes_on_the_results": {"notes": ["The optical frequencies at Γ are without the shift of the longitudinal modes, which takes none above the highest.", "The zone's boundary is listed only where a wave doubles the cell. The softest mode there has 54% of its kinetic energy on O, 28% on Si and 18% on Mg, and moves the atoms mostly along c. O moves furthest.", "The remaining notes are on the crystal's structure and ground state.", "The crystal lies 6 meV per atom above another structure of this formula, a measured one (COD 1548551) in space group P2_1/c."]}, "run_times": {"this_property": ["r²SCAN single point (40 atoms, 32 k-points): 25 s on 4 vCPUs (AMD EPYC).", "r²SCAN single point, 139 runs: from 11 s (40 atoms, 32 k-points) to 54 s (80 atoms, 16 k-points) on 16 vCPUs, summing to 57 min.", "r²SCAN DFPT permittivity and Born charges with their ground state (40 atoms, 24 k-points, further k-points of its own for the field's response): 24 s on 16 vCPUs (AMD EPYC).", "phonopy, phonon spectrum and thermal properties from given force constants (40 atoms): 8 s on 4 vCPUs (AMD EPYC).", "phonopy, phonon density of states from given force constants (40 atoms): 3 s on 4 vCPUs (AMD EPYC).", "phonopy, phonon dispersion from given force constants (40 atoms): 2 s on 4 vCPUs (AMD EPYC).", "Together these used 15 vCPU-hours."]}}